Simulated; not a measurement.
{"material": "amorphous SiO₂/largely crystalline HfO₂ with an oxide layer of 50% Lu and 50% Pa", "family": "dipole layers between amorphous silica and largely crystalline hafnia", "design": {"dopant": "Lu", "codopant": "Pa", "share": 50}, "added_cations_1e14_per_cm2": {"Lu": 3.63, "Pa": 3.63}, "method": "Learned potentials made this structure. NEP89 quenched the two films, and PET-MAD relaxed them, and then, with every mass set to 25 u, melted the middle of the stack at 5000 K, held it at 3200 K for 4.5 ps, cooled it to 1400 K in 9 ps and then to 100 K, and relaxed it. r²SCAN at 500 eV (PAW, Γ point, dipole correction) then relaxed it for up to 12 steps, towards 0.12 eV/Å. Atoms tagged 0 stayed where the potentials put them, and those tagged 2 moved as one body. The undoped stacks' and crystalline oxides' values were calculated beforehand in the DFT code, with the same PAW files. A threshold shift is the vacuum step of a blank, which is the same stack with a layer of HfO₂, less this stack's.", "check_against_measurements": "This method missed its check: for six elements, differences between mean shifts were 0.32 V off, where 0.25 was allowed and predicting no change gives 0.44. That supports a large change's direction, and not its size. The other quantities are unchecked. No measured shift was compared for Lu. No measured shift was compared for Pa.", "limits": "There is no silicon channel, gate metal or fixed charge, and the layer was put at the interface by hand. The potentials have no explicit long-range electrostatics. PET-MAD's energies favour large dipoles more than r²SCAN's do, so it probably exaggerates differences between layers. The slab's free faces can set its gap. The melt's height is fixed by an assumed volume for each oxide, which the added thickness mostly repeats.", "note": "This is one small glass. Its step scatters from glass to glass by 0.6 to 1.2 V, depending on the layer, so only the mean of many is a prediction. A state's shares are as the DFT code divides it among the atoms, and another division would give other shares.", "zero_of_the_shifts": "The blank only adds HfO₂ to HfO₂, which should shift nothing, yet its vacuum step lies 0.26 ± 0.05 V from that of the stack with no layer, for an unknown cause. So the zero of these shifts is unsure by about that much, and those from the blank were mostly more negative than the measured ones.", "threshold_shift_of_all_cells_V": {"mean": 0.011, "standard_error": 0.061, "cells": 128, "mean_from_the_stack_with_no_layer": 0.276}, "r2SCAN": {"vacuum_step_hafnia_less_silica_eV": -2.617, "slab_gap_eV": 2.613, "highest_filled_state_shares": {"O": 0.89, "Si": 0.03, "Hf": 0.0, "Pa": 0.0, "Lu": 0.07}, "lowest_empty_state_shares": {"O": 0.1, "Si": 0.0, "Hf": 0.0, "Pa": 0.89, "Lu": 0.0}, "threshold_shift_V": 0.972, "largest_force_left_eV_per_angstrom": 0.379, "dopants": {"Lu": {"effective_coordination_number": 5.23, "oxygen_bond_angstrom": 2.194, "share_of_its_oxygens_on_Si": 0.45, "share_of_its_oxygens_on_Hf": 0.45}, "Pa": {"effective_coordination_number": 4.92, "oxygen_bond_angstrom": 2.148, "share_of_its_oxygens_on_Si": 0.29, "share_of_its_oxygens_on_Hf": 0.52}}, "Si_O_Si_bridges": 41, "oxygens_on_one_Si": 14, "O_O_bonds": 0}, "structure_from_the_learned_potentials": {"cell_angstrom": [10.5, 10.5, 29.0], "elements": "O Si Si O O Si Si O O Si O O Si O O O O O Si O O O O O O O O O Si O O Si O O O Si Si O O O Si O O O Si O O Si O O Si Si Si O Si O O O O Si O O Si Si Si O Si Si O O O O O O Hf O Hf Hf O O O O Hf Hf O Hf O O O O O O Hf Hf O O Hf Hf O O Hf O O Hf Hf O O O O Hf Hf O O Hf O O Hf O O O O O Hf O O Hf O Hf O Hf O O O O Hf O O O Hf O O O O Hf O Pa O Pa O O O O Pa O O Lu O O O O O O Pa Lu Lu O Lu O", "tags": "011101000001011010001111010101010000000011110111101000111001010111011001112211222121221112221211221122122221111211211122121212111222221211221121111111111111111111111111", "positions_angstrom": [[0.079, 10.281, 7.534], [7.162, 1.036, 14.741], [7.153, 6.151, 10.349], [0.555, 3.973, 9.76], [1.404, 2.57, 7.331], [6.917, 3.437, 8.941], [5.028, 10.358, 6.899], [2.867, 2.865, 5.22], [10.083, 4.404, 7.554], [9.795, 4.608, 5.943], [2.537, 8.238, 8.303], [8.449, 3.247, 9.424], [1.362, 2.436, 5.709], [9.9, 0.468, 12.067], [6.068, 10.249, 10.763], [9.0, 10.304, 5.375], [8.75, 5.574, 10.505], [5.268, 10.115, 8.478], [1.043, 3.939, 8.13], [8.203, 4.44, 5.591], [0.465, 9.257, 9.875], [2.837, 4.074, 12.97], [5.316, 4.944, 13.907], [1.398, 9.298, 12.551], [4.459, 1.349, 6.595], [6.553, 10.054, 14.332], [0.972, 0.906, 5.319], [6.646, 7.673, 9.77], [0.024, 10.211, 5.897], [1.845, 0.783, 11.269], [4.045, 9.175, 6.366], [6.07, 1.383, 10.967], [6.815, 3.069, 7.375], [0.403, 8.743, 5.376], [2.076, 5.134, 7.736], [9.358, 0.05, 8.587], [3.682, 5.298, 7.957], [0.218, 3.483, 5.182], [10.279, 6.094, 5.493], [7.656, 1.917, 5.256], [5.416, 6.361, 12.998], [10.212, 8.236, 14.262], [1.961, 1.316, 13.965], [4.947, 2.005, 11.966], [0.621, 7.326, 6.116], [3.788, 5.314, 9.561], [7.517, 1.638, 11.591], [6.542, 9.342, 9.479], [8.178, 9.55, 9.223], [2.228, 7.192, 5.905], [8.919, 1.759, 12.33], [4.264, 2.882, 6.066], [7.805, 0.562, 6.12], [8.265, 0.832, 7.666], [9.474, 4.058, 10.372], [5.983, 2.301, 9.634], [6.535, 4.986, 9.367], [6.435, 10.212, 6.116], [4.238, 3.925, 7.324], [1.21, 8.069, 13.598], [4.31, 6.599, 7.204], [1.257, 6.848, 10.196], [3.308, 7.849, 6.914], [2.23, 0.219, 12.771], [1.098, 7.91, 9.037], [10.068, 1.029, 9.67], [7.058, 3.302, 5.804], [0.403, 0.153, 10.775], [1.457, 6.514, 13.27], [5.545, 3.432, 5.187], [0.199, 7.421, 7.7], [7.366, 5.771, 17.956], [4.654, 8.775, 18.14], [7.542, 9.236, 18.747], [4.41, 3.658, 22.292], [0.528, 3.661, 23.767], [5.882, 8.715, 19.725], [3.144, 7.259, 17.945], [5.825, 5.413, 21.809], [3.295, 5.408, 22.004], [2.969, 0.157, 23.815], [7.734, 3.513, 16.689], [7.073, 1.907, 23.393], [0.874, 5.418, 19.675], [8.547, 5.408, 22.004], [7.074, 8.907, 23.393], [10.048, 0.232, 20.056], [0.842, 4.129, 15.466], [9.973, 3.636, 20.178], [8.219, 7.157, 23.816], [5.778, 3.661, 23.764], [5.822, 1.911, 21.807], [3.448, 3.52, 18.346], [1.824, 8.906, 23.394], [4.642, 3.663, 20.139], [1.935, 7.227, 19.683], [1.824, 5.407, 23.395], [4.411, 7.158, 22.294], [9.899, 5.469, 18.282], [8.689, 8.206, 16.566], [1.824, 1.907, 23.392], [0.528, 0.161, 23.766], [5.008, 0.14, 20.041], [9.661, 3.658, 22.292], [9.66, 7.16, 22.293], [0.527, 7.163, 23.769], [0.573, 1.912, 21.809], [3.786, 10.315, 13.072], [4.803, 1.893, 18.154], [8.677, 7.304, 18.568], [6.006, 5.452, 19.63], [3.296, 8.907, 22.004], [4.031, 6.715, 12.324], [8.71, 3.786, 18.443], [8.219, 0.157, 23.815], [2.244, 1.866, 17.774], [4.429, 9.245, 14.576], [3.459, 3.509, 15.795], [2.969, 7.155, 23.817], [3.296, 1.91, 22.003], [1.998, 3.565, 19.849], [8.546, 8.909, 22.004], [3.64, 0.129, 18.088], [2.97, 3.657, 23.818], [5.068, 4.768, 17.89], [9.66, 0.159, 22.291], [7.655, 0.738, 16.25], [6.0, 2.059, 19.742], [5.749, 7.625, 14.044], [4.409, 0.159, 22.292], [5.777, 0.162, 23.765], [0.575, 5.413, 21.81], [8.546, 1.909, 22.003], [5.777, 7.161, 23.768], [1.014, 9.051, 19.761], [0.574, 8.911, 21.808], [9.933, 7.139, 20.215], [2.374, 8.504, 14.722], [7.074, 5.407, 23.394], [5.824, 8.911, 21.81], [4.613, 7.021, 20.016], [4.032, 10.417, 16.089], [8.22, 3.657, 23.817], [0.848, 1.924, 19.645], [7.182, 7.113, 20.002], [6.366, 4.918, 16.053], [8.484, 1.601, 13.916], [8.894, 0.237, 17.828], [2.169, 9.087, 17.82], [2.172, 0.248, 19.762], [10.185, 8.804, 18.324], [2.46, 5.269, 18.171], [4.146, 2.801, 13.765], [9.549, 3.204, 11.81], [1.426, 6.836, 16.649], [2.599, 5.67, 11.228], [7.747, 1.616, 18.953], [5.994, 2.19, 14.712], [0.004, 0.27, 16.325], [6.636, 6.171, 11.908], [7.653, 6.047, 15.075], [3.99, 6.558, 16.155], [2.282, 5.491, 15.255], [7.987, 8.11, 14.638], [0.471, 8.682, 16.288], [10.147, 2.308, 17.967], [1.132, 2.053, 15.917], [7.201, 3.836, 19.823]]}, "structure_after_r2SCAN": {"cell_angstrom": [10.5, 10.5, 29.0], "elements": "O Si Si O O Si Si O O Si O O Si O O O O O Si O O O O O O O O O Si O O Si O O O Si Si O O O Si O O O Si O O Si O O Si Si Si O Si O O O O Si O O Si Si Si O Si Si O O O O O O Hf O Hf Hf O O O O Hf Hf O Hf O O O O O O Hf Hf O O Hf Hf O O Hf O O Hf Hf O O O O Hf Hf O O Hf O O Hf O O O O O Hf O O Hf O Hf O Hf O O O O Hf O O O Hf O O O O Hf O Pa O Pa O O O O Pa O O Lu O O O O O O Pa Lu Lu O Lu O", "tags": "011101000001011010001111010101010000000011110111101000111001010111011001112211222121221112221211221122122221111211211122121212111222221211221121111111111111111111111111", "positions_angstrom": [[0.079, 10.281, 7.534], [7.356, 0.944, 14.57], [7.178, 6.135, 10.18], [0.596, 3.998, 9.756], [1.404, 2.57, 7.331], [6.974, 3.414, 8.917], [5.028, 10.358, 6.899], [2.867, 2.865, 5.22], [10.083, 4.404, 7.554], [9.795, 4.608, 5.943], [2.537, 8.238, 8.303], [8.498, 3.237, 9.417], [1.362, 2.436, 5.709], [10.098, 0.553, 12.04], [6.18, 10.186, 10.726], [9.0, 10.304, 5.375], [8.779, 5.611, 10.407], [5.268, 10.115, 8.478], [1.043, 3.939, 8.13], [8.203, 4.44, 5.591], [0.425, 9.249, 9.798], [2.99, 4.107, 12.942], [5.527, 4.822, 13.786], [1.472, 9.306, 12.156], [4.459, 1.349, 6.595], [6.868, 10.001, 13.998], [0.972, 0.906, 5.319], [6.658, 7.646, 9.658], [0.024, 10.211, 5.897], [2.018, 0.776, 11.004], [4.045, 9.175, 6.366], [6.2, 1.299, 10.92], [6.815, 3.069, 7.375], [0.403, 8.743, 5.376], [2.076, 5.134, 7.736], [9.358, 0.05, 8.587], [3.682, 5.298, 7.957], [0.218, 3.483, 5.182], [10.279, 6.094, 5.493], [7.656, 1.917, 5.256], [5.528, 6.238, 12.895], [10.236, 8.301, 13.822], [2.394, 1.23, 13.646], [5.001, 1.825, 11.904], [0.621, 7.326, 6.116], [3.853, 5.316, 9.554], [7.628, 1.586, 11.578], [6.569, 9.312, 9.405], [8.201, 9.508, 9.173], [2.228, 7.192, 5.905], [9.056, 1.792, 12.266], [4.264, 2.882, 6.066], [7.805, 0.562, 6.12], [8.265, 0.832, 7.666], [9.506, 4.096, 10.331], [6.066, 2.287, 9.651], [6.579, 4.976, 9.209], [6.435, 10.212, 6.116], [4.238, 3.925, 7.324], [1.188, 8.059, 13.155], [4.31, 6.599, 7.204], [1.277, 6.865, 10.185], [3.308, 7.849, 6.914], [2.524, 0.102, 12.426], [1.096, 7.916, 9.012], [10.084, 1.027, 9.661], [7.058, 3.302, 5.804], [0.51, 0.143, 10.702], [1.387, 6.465, 12.972], [5.545, 3.432, 5.187], [0.199, 7.421, 7.7], [7.784, 5.662, 17.459], [5.032, 8.679, 17.736], [7.967, 9.178, 18.438], [4.9, 3.568, 21.848], [1.018, 3.571, 23.323], [6.287, 8.627, 19.302], [3.513, 7.241, 17.494], [6.316, 5.323, 21.366], [3.786, 5.318, 21.56], [3.46, 0.067, 23.371], [8.342, 3.331, 16.314], [7.564, 1.818, 22.949], [1.336, 5.342, 19.221], [9.037, 5.319, 21.561], [7.565, 8.817, 22.949], [10.498, 0.155, 19.637], [1.003, 4.067, 15.168], [10.461, 3.531, 19.769], [8.709, 7.067, 23.373], [6.269, 3.571, 23.321], [6.313, 1.821, 21.363], [3.855, 3.452, 17.794], [2.315, 8.816, 22.95], [5.08, 3.604, 19.651], [2.366, 7.141, 19.252], [2.315, 5.317, 22.951], [4.902, 7.069, 21.85], [10.29, 5.361, 17.932], [8.953, 8.143, 16.217], [2.315, 1.818, 22.949], [1.019, 0.071, 23.322], [5.448, 0.065, 19.611], [10.152, 3.568, 21.849], [10.151, 7.07, 21.849], [1.018, 7.073, 23.325], [1.064, 1.822, 21.365], [3.955, 9.897, 12.697], [5.195, 1.801, 17.691], [9.072, 7.202, 18.135], [6.396, 5.357, 19.123], [3.787, 8.817, 21.561], [4.025, 6.625, 12.5], [9.174, 3.651, 18.137], [8.71, 0.067, 23.371], [2.628, 1.708, 17.37], [4.416, 8.807, 14.28], [3.558, 3.402, 15.528], [3.46, 7.065, 23.373], [3.786, 1.82, 21.56], [2.442, 3.505, 19.314], [9.036, 8.819, 21.561], [4.022, 0.041, 17.636], [3.461, 3.568, 23.374], [5.484, 4.698, 17.314], [10.15, 0.069, 21.848], [7.78, 0.592, 16.097], [6.39, 1.984, 19.296], [6.026, 7.518, 13.807], [4.9, 0.069, 21.848], [6.268, 0.073, 23.322], [1.066, 5.323, 21.366], [9.037, 1.82, 21.559], [6.268, 7.072, 23.324], [1.399, 8.942, 19.312], [1.065, 8.822, 21.365], [10.389, 7.099, 19.769], [2.311, 8.462, 14.317], [7.565, 5.317, 22.95], [6.315, 8.822, 21.366], [5.052, 6.914, 19.598], [4.285, 10.212, 15.662], [8.711, 3.567, 23.373], [1.351, 1.8, 19.228], [7.59, 6.995, 19.525], [7.002, 4.679, 15.601], [8.684, 1.665, 13.863], [9.244, 0.154, 17.485], [2.496, 9.008, 17.378], [2.619, 0.112, 19.364], [10.522, 8.768, 17.903], [2.887, 5.238, 17.624], [4.309, 2.698, 13.634], [9.594, 3.278, 11.782], [1.542, 6.73, 16.268], [2.602, 5.613, 11.155], [8.192, 1.591, 18.625], [6.213, 2.15, 14.572], [0.221, 0.205, 15.884], [6.575, 6.027, 11.688], [8.052, 5.951, 14.579], [4.072, 6.943, 15.56], [2.372, 5.484, 14.861], [8.131, 8.135, 14.304], [0.689, 8.62, 15.846], [10.587, 2.164, 17.599], [1.35, 1.995, 15.592], [7.613, 3.783, 19.416]]}, "run_times": ["melt and quench of 2 cells with the learned potential PET-MAD, 64 runs (168 atoms): 2,762 to 5,632 s each on 4 vCPUs (AMD EPYC, Intel Xeon).", "r²SCAN relaxation, 128 runs (168 atoms): 359 to 2,607 s each on 16 vCPUs (AMD EPYC, Intel Xeon).", "HSE06 single point, 4 runs (168 atoms): 468 to 1,078 s each on 16 vCPUs (AMD EPYC, Intel Xeon)."]}